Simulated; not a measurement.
{"film": "amorphous Ga₂O₃", "defect": "one added H", "method": "Plane-wave PAW DFT in VASP 6.6.1, with the potentials In_d, Ga_d_GW, Zn, O and H, at 450 eV, in a periodic amorphous cell of about 72 metal atoms, made self-consistent at the one k-point (¼, ¼, ¼). Each run begins with a rough one in PBEsol, which in a charged cell gives a BRMIX warning, as it starts from neutral atoms. Every run is a single point at a structure that r²SCAN relaxed in our DFT code, in a cell that a learned potential had quenched. A defect's structure is a minimum from a search about one site. It needn't be the lowest there, nor its charge the stable one. The cell has one defect for about 100 O, and a uniform background cancels any charge. Its O are matched to the perfect film's by the least movement, which also names any vacant site, and a distance from the defect is from the nearest of that site and its H. r²SCAN and LAK are meta-GGAs, and HSE06 is a screened hybrid. A hyperfine coupling, as ESR or ENDOR sees it, is between the cell's one unpaired electron and a nucleus, with the atoms at rest, scalar relativity and no spin–orbit coupling. It has an isotropic (Fermi contact) part and a dipolar one, and its principal values include both. The core's polarisation is included for O, and left out for the metals. The nuclear g-factors are 5.586 for ¹H, −0.758 for ¹⁷O, 1.231 for ¹¹⁵In, 1.344 for ⁶⁹Ga and 0.350 for ⁶⁷Zn, from PySCF's table. An atom's spin is that within its own sphere, so the atoms' spins add up to less than one, and H's small sphere holds only about 37% of a neutral H atom's. The spread is the share of the atoms over which the spin lies, by the participation ratio of their spins' sizes. The pattern's standard deviation is that in field of all the ESR lines together, resolved splittings included, from the couplings of all the cell's In, Ga and H, taken as those isotopes, over all directions, at a g of 2 and in a much greater field. It isn't one line's width, and where one nucleus gives most of it, ESR may see separate lines. In, Ga and Zn count as bonded to O within 2.65, 2.35 and 2.5 Å, and to H within 2.45, 2.2 and 2.25, and H to O within 1.3.", "film's_making": "The film is modelled by 8 cubic, periodic and stoichiometric cells of 180 atoms, with no surface and no hydrogen of their own. A learned potential cooled each from a melt, at 10 K/ps from 1,900 to 700 K, at no pressure. r²SCAN relaxed the cells to zero pressure, though a cube keeps a shear stress of about 1 GPa, and aged them: it put a vacancy (neutral, and +2) or a proton at each O, or a hydride beside each metal atom, relaxed, undid that and relaxed again, and kept any form that was over 0.04 eV lower with no O–O or metal–metal bond. A wider search can still find lower ones. A sputtered or ALD film isn't made so, and its structure may differ.", "known_errors": "Such a form is almost never the stable one, and many sites have none. Of about 2,100, 99% lay over the mean of the two neighbouring charges in HSE06, and a neutral H atom by 1.7 to 3.2 eV. In eight small radicals in r²SCAN, each element's largest principal values were on average within 3% of those of PySCF with all electrons. In another, whose spin lies in a p orbital of O, r²SCAN's isotropic part there was 50% too large, and HSE06's 4%. At a Zn with spin in its d shell, the core's term that is left out can exceed the isotropic coupling. In six defects' cells in r²SCAN, four k-points moved the largest isotropic coupling by at most 3%, though in three the gap closed, so a larger cell, which wasn't tried, might not hold the electron so. LAK's and HSE06's values are at r²SCAN's structure, and would differ at their own. No second code has repeated a film.", "lab_check": "Against the largest principal values at ten nuclei, of interstitial Zn in ZnSe, H in CaF₂, muonium in MgO and the radicals ZnH, GaO and InO, HSE06's median miss was 5%, with eight within 30%, which passes our bars of 15% and three quarters. r²SCAN's was 5%, and LAK's 6%. But the only Ga and In among them, in GaO and InO, were 46 and 68% too small in HSE06, 30 and 44% in r²SCAN, and 10 and 12% in LAK. We found no measured coupling of a vacancy, or in a film.", "series": "Hyperfine couplings: added H atoms in amorphous Ga₂O₃", "cell": {"name": "cell 8, site 83", "atoms_with_no_defect": "Ga72 O108", "side_Å": 12.96, "film's_density_g/cm³": 5.26}, "charge": "0", "hydrogen_is": "a hydroxyl", "atoms_within_4_Å_of_the_defect_or_described_below,_by_their_numbers_in_this_cell,_xyz_in_Å": "H 180: 0.00 0.00 0.00; O 157: -0.83 -0.54 0.16; Ga 4: 1.64 1.09 -0.61; Ga 40: -0.36 -2.31 0.66; Ga 35: -2.26 -0.06 -1.22; Ga 70: -2.07 0.34 1.97; O 147: 0.72 -2.76 -0.82; O 88: -0.58 1.37 2.58; O 96: -2.85 0.90 0.34; O 125: 1.06 1.89 -2.14; O 99: 1.70 2.56 0.61; O 145: -1.69 1.23 -2.37; O 100: -1.75 -1.73 -2.20; O 94: 0.70 -0.70 -3.17; O 134: 0.52 -2.40 2.26; O 101: 3.29 0.56 0.21; Ga 19: 0.04 -2.24 -2.51; O 78: -1.98 -1.25 2.79; O 107: -2.05 -2.95 0.66; Ga 24: -0.17 1.04 -3.60; O 74: -1.48 3.38 1.12; Ga 43: 0.39 3.71 1.15; Ga 12: 2.32 2.46 -3.42; Ga 16: 3.51 2.17 1.23; Ga 10: 4.26 -1.02 0.33", "electrons": "one more than O²⁻, OH⁻, H⁻ and H₂ need", "energy_over_the_mean_of_the_two_neighbouring_charges'_forms_(at_−1,_the_one_that_was_searched_as_H⁻_on_metal)_in_HSE06_in_dft,_which_is_positive_if_this_form_is_never_the_stable_one_eV": 1.21, "spin's_spread": {"r²SCAN": 0.023, "LAK": 0.024, "HSE06": 0.022}, "atom_with_the_most_spin_in_its_sphere": {"r²SCAN": "Ga 4", "LAK": "Ga 4", "HSE06": "Ga 4"}, "nuclei,_which_are_any_H_and_the_atoms_with_the_most_spin_or_contact_density": [{"nucleus": "¹H of atom 180", "neighbours_(and_how_many_O_each_metal_has)": "nearest O at 1.005 and 2.96 Å; its O has Ga at 1.89 Å (4 O), Ga at 2.05 Å (5 O)", "spin_in_s,_p_and_d": {"r²SCAN": "0.000 0.021 0.000", "LAK": "-0.002 0.023 0.000", "HSE06": "0.000 0.020 0.000"}, "isotropic_coupling_MHz": {"r²SCAN": -4.8, "LAK": -12.8, "HSE06": -10.9}, "principal_values_MHz": {"r²SCAN": [-34.3, -35.0, 55.1], "LAK": [-44.1, -44.8, 50.6], "HSE06": [-40.4, -41.1, 48.7]}}, {"nucleus": "⁶⁹Ga of atom 4", "neighbours": "O at 1.82, 1.91 and 1.92 Å; nearest metal Ga at 2.84 Å", "from_the_defect_Å": 2.06, "in_the_perfect_film": "O at 1.80, 1.89, 1.89 and 1.90 Å; nearest metal Ga at 2.88 Å", "moved_from_there_Å": 0.37, "spin_in_s,_p_and_d": {"r²SCAN": "0.144 0.127 0.016", "LAK": "0.147 0.123 0.014", "HSE06": "0.150 0.131 0.018"}, "isotropic_coupling_MHz": {"r²SCAN": 2812, "LAK": 2905, "HSE06": 2907}, "principal_values_MHz": {"r²SCAN": [2726, 2734, 2975], "LAK": [2817, 2823, 3074], "HSE06": [2818, 2825, 3077]}}, {"nucleus": "¹⁷O of atom 157", "neighbours_(and_how_many_O_each_metal_has)": "Ga at 1.89 Å (4 O), Ga at 2.05 Å (5 O); H at 1.005 Å", "from_the_defect_Å": 1.01, "in_the_perfect_film": "Ga at 1.89 Å (4 O), Ga at 1.90 Å (4 O), Ga at 1.95 Å (4 O)", "moved_from_there_Å": 0.83, "spin_in_s,_p_and_d": {"r²SCAN": "0.010 0.073 0.000", "LAK": "0.010 0.081 0.000", "HSE06": "0.011 0.071 0.000"}, "isotropic_coupling_MHz": {"r²SCAN": -99, "LAK": -97, "HSE06": -100}, "principal_values_MHz": {"r²SCAN": [-83, -83, -130], "LAK": [-81, -82, -128], "HSE06": [-84, -84, -131]}}, {"nucleus": "¹⁷O of atom 125", "neighbours_(and_how_many_O_each_metal_has)": "Ga at 1.82 Å (3 O), Ga at 1.88 Å (4 O), Ga at 2.09 Å (6 O)", "from_the_defect_Å": 3.05, "in_the_perfect_film": "Ga at 1.80 Å (4 O), Ga at 1.87 Å (4 O), Ga at 2.13 Å (6 O)", "moved_from_there_Å": 0.27, "spin_in_s,_p_and_d": {"r²SCAN": "0.008 0.077 0.000", "LAK": "0.008 0.080 0.000", "HSE06": "0.008 0.075 0.000"}, "isotropic_coupling_MHz": {"r²SCAN": -68, "LAK": -72, "HSE06": -66}, "principal_values_MHz": {"r²SCAN": [-52, -53, -100], "LAK": [-57, -57, -102], "HSE06": [-50, -51, -97]}}, {"nucleus": "⁶⁹Ga of atom 12", "neighbours": "O at 1.82, 1.85, 1.88 and 1.88 Å; nearest metal Ga at 2.87 Å", "from_the_defect_Å": 4.81, "in_the_perfect_film": "O at 1.81, 1.86, 1.86 and 1.87 Å; nearest metal Ga at 2.83 Å", "moved_from_there_Å": 0.19, "spin_in_s,_p_and_d": {"r²SCAN": "0.002 0.003 0.002", "LAK": "0.002 0.003 0.002", "HSE06": "0.002 0.003 0.002"}, "isotropic_coupling_MHz": {"r²SCAN": 46.5, "LAK": 41.9, "HSE06": 39.1}, "principal_values_MHz": {"r²SCAN": [43.3, 43.5, 52.7], "LAK": [38.6, 38.8, 48.4], "HSE06": [36.0, 36.2, 45.1]}}, {"nucleus": "⁶⁹Ga of atom 10", "neighbours": "O at 1.86, 1.92, 1.95, 1.96 and 2.07 Å; nearest metal Ga at 2.87 Å", "from_the_defect_Å": 4.39, "in_the_perfect_film": "O at 1.87, 1.91, 1.95, 1.96 and 2.04 Å; nearest metal Ga at 2.87 Å", "moved_from_there_Å": 0.08, "spin_in_s,_p_and_d": {"r²SCAN": "0.002 0.001 0.001", "LAK": "0.001 0.001 0.001", "HSE06": "0.001 0.001 0.001"}, "isotropic_coupling_MHz": {"r²SCAN": 30.9, "LAK": 22.8, "HSE06": 24.6}, "principal_values_MHz": {"r²SCAN": [29.2, 30.3, 33.3], "LAK": [21.1, 22.2, 25.3], "HSE06": [22.9, 24.0, 26.9]}}, {"nucleus": "⁶⁹Ga of atom 16", "neighbours": "O at 1.87, 1.92, 1.92, 1.94 and 1.96 Å; nearest metal Ga at 2.84 Å", "from_the_defect_Å": 4.3, "in_the_perfect_film": "O at 1.87, 1.93, 1.93, 1.95 and 1.97 Å; nearest metal Ga at 2.86 Å", "moved_from_there_Å": 0.13, "spin_in_s,_p_and_d": {"r²SCAN": "0.002 0.000 0.001", "LAK": "0.002 0.000 0.001", "HSE06": "0.002 0.000 0.001"}, "isotropic_coupling_MHz": {"r²SCAN": 42.0, "LAK": 36.3, "HSE06": 34.1}, "principal_values_MHz": {"r²SCAN": [41.1, 42.0, 43.0], "LAK": [35.2, 36.4, 37.2], "HSE06": [33.1, 34.0, 35.2]}}], "ESR_pattern's_standard_deviation_mT": {"whole": {"r²SCAN": 112.4, "LAK": 116.2, "HSE06": 116.2}, "without_the_nucleus_that_adds_most": {"r²SCAN": 3.4, "LAK": 2.9, "HSE06": 2.7}}, "run_times": ["r²SCAN single point with spin, and hyperfine couplings, in VASP (181 atoms): 1,357 s on 16 vCPUs (Intel Xeon).", "LAK single point with spin, and hyperfine couplings, in VASP (181 atoms): 1,914 s on 16 vCPUs (Intel Xeon).", "HSE06 single point with spin, and hyperfine couplings, in VASP (181 atoms): 3,804 s on 32 vCPUs (Intel Xeon)."]}